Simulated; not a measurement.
{"material": "amorphous SiO₂/largely crystalline HfO₂ with an oxide layer of 75% Nd and 25% Dy", "family": "dipole layers between amorphous silica and largely crystalline hafnia", "design": {"dopant": "Dy", "codopant": "Nd", "share": 75}, "added_cations_1e14_per_cm2": {"Dy": 1.81, "Nd": 5.44}, "method": "Learned potentials made this structure. NEP89 quenched the two films, and PET-MAD relaxed them, and then, with every mass set to 25 u, melted the middle of the stack at 5000 K, held it at 3200 K for 4.5 ps, cooled it to 1400 K in 9 ps and then to 100 K, and relaxed it. r²SCAN in our DFT code at 500 eV (PAW, Γ point, dipole correction) then relaxed it for up to 12 steps, towards 0.12 eV/Å. Atoms tagged 0 stayed where the potentials put them, and those tagged 2 moved as one body. The undoped stacks' and crystalline oxides' values were calculated beforehand in our DFT code, with the same PAW files. A threshold shift is the vacuum step of a blank, which is the same stack with a layer of HfO₂, less this stack's. The learned potential is poor for open 4f shells, so it melted Y in place of Dy, and only the DFT relaxation tells the two apart. There Dy is trivalent, with its 4f electrons held in the core, so their levels are left out of the gap. The learned potential is poor for open 4f shells, so it melted La in place of Nd, and only the DFT relaxation tells the two apart. There Nd is trivalent, with its 4f electrons held in the core, so their levels are left out of the gap.", "check_against_measurements": "This method missed its check: for six elements, differences between mean shifts were 0.32 V off, where 0.25 was allowed and predicting no change gives 0.44. That supports a large change's direction, and not its size. The other quantities are unchecked. Measured with Dy alone, in other stacks: about −0.25 V from a 1 nm cap, of which an unknown share reached the interface (Van Elshocht et al., Journal of Vacuum Science and Technology B 27, 209, 2009). No measured shift was compared for Nd.", "limits": "There is no silicon channel, gate metal or fixed charge, and the layer was put at the interface by hand. The potentials have no explicit long-range electrostatics. PET-MAD's energies favour large dipoles more than r²SCAN's do, so it probably exaggerates differences between layers. The slab's free faces can set its gap. The melt's height is fixed by an assumed volume for each oxide, which the added thickness mostly repeats.", "note": "This is one small glass. Its step scatters from glass to glass by 0.6 to 1.2 V, depending on the layer, so only the mean of many is a prediction. A state's shares are as our DFT code divides it among the atoms, and another division would give other shares.", "caution": "Some of these results are doubtful; see the notes after them.", "zero_of_the_shifts": "The blank only adds HfO₂ to HfO₂, which should shift nothing, yet its vacuum step lies 0.26 ± 0.05 V from that of the stack with no layer, for an unknown cause. So the zero of these shifts is unsure by about that much, and those from the blank were mostly more negative than the measured ones.", "threshold_shift_of_all_cells_V": {"mean": -0.584, "standard_error": 0.072, "cells": 128, "mean_from_the_stack_with_no_layer": -0.319}, "r2SCAN": {"vacuum_step_hafnia_less_silica_eV": -0.579, "slab_gap_eV": 3.849, "highest_filled_state_shares": {"O": 0.93, "Si": 0.0, "Hf": 0.04, "Dy": 0.0, "Nd": 0.03}, "lowest_empty_state_shares": {"O": 0.47, "Si": 0.0, "Hf": 0.53, "Dy": 0.0, "Nd": 0.0}, "threshold_shift_V": -1.111, "largest_force_left_eV_per_angstrom": 0.106, "dopants": {"Dy": {"effective_coordination_number": 4.8, "oxygen_bond_angstrom": 2.203, "share_of_its_oxygens_on_Si": 0.82, "share_of_its_oxygens_on_Hf": 0.27}, "Nd": {"effective_coordination_number": 5.51, "oxygen_bond_angstrom": 2.398, "share_of_its_oxygens_on_Si": 0.38, "share_of_its_oxygens_on_Hf": 0.65}}, "Si_O_Si_bridges": 40, "oxygens_on_one_Si": 15, "O_O_bonds": 0}, "structure_from_the_learned_potentials": {"cell_angstrom": [10.5, 10.5, 29.0], "elements": "O O O O O O O O O Si O O Si Si O Si Si Si O O O O O O O Si O O O O O Si O O O O O O O O O O Si Si Si O Si O O O Si O O O Si Si O O Si Si Si O Si O Si Si O O Si O Si Si O Hf O O O O O O O Hf Hf O O O Hf Hf O Hf O O O Hf Hf O Hf O O O Hf O O O O O O Hf O O O O Hf O O Hf O Hf Hf O O O O Hf O Hf O O O O O Hf O Hf Hf O Hf Hf O Hf O Hf O O Dy Dy O Nd Nd O Nd O O O O O O Nd O Nd O O O Nd", "tags": "10010001001010111010110111011000110111100011001000000010111011111011000022212112122111212112221111111212121121222111112212211211122222122122212211111111111111111111", "positions_angstrom": [[2.359, 2.492, 10.003], [7.977, 2.748, 6.831], [0.426, 9.484, 7.413], [4.303, 8.565, 10.51], [2.584, 2.646, 5.703], [4.185, 0.449, 6.164], [9.515, 9.741, 5.226], [1.535, 5.649, 9.751], [2.039, 4.202, 7.729], [7.746, 1.691, 8.026], [1.784, 0.041, 10.445], [6.371, 1.012, 7.569], [2.686, 1.042, 9.475], [0.568, 9.525, 5.786], [4.193, 4.474, 13.404], [5.265, 5.111, 9.697], [1.666, 7.015, 12.484], [9.56, 9.828, 8.201], [6.665, 9.654, 10.18], [1.297, 8.131, 5.289], [8.684, 6.03, 10.132], [4.242, 0.543, 9.663], [8.597, 4.931, 5.589], [8.412, 8.217, 11.682], [7.607, 2.183, 9.562], [3.419, 0.623, 14.262], [0.085, 3.268, 6.201], [8.429, 5.873, 12.802], [5.667, 6.391, 10.633], [8.351, 9.051, 7.445], [9.152, 0.88, 8.031], [5.559, 10.349, 6.822], [3.274, 0.27, 12.662], [0.19, 6.66, 11.865], [2.138, 6.81, 7.465], [0.724, 0.173, 13.062], [9.417, 9.399, 9.731], [7.184, 2.756, 12.16], [1.893, 4.055, 12.04], [9.245, 4.48, 8.173], [2.243, 1.184, 7.855], [7.773, 6.522, 7.54], [9.065, 6.719, 11.601], [4.64, 7.334, 11.502], [9.147, 3.828, 6.665], [1.614, 5.299, 5.406], [3.416, 4.583, 11.994], [8.038, 7.598, 5.204], [1.598, 0.23, 5.453], [6.657, 4.666, 8.8], [1.607, 3.85, 6.211], [4.051, 5.562, 8.723], [10.165, 6.702, 6.569], [6.602, 9.758, 5.682], [8.153, 2.069, 11.113], [1.216, 6.734, 6.13], [1.948, 8.539, 12.123], [9.376, 4.229, 14.66], [5.12, 9.665, 9.634], [2.69, 1.112, 6.286], [8.333, 5.474, 14.398], [3.164, 6.33, 11.734], [8.179, 9.559, 10.796], [5.078, 7.619, 12.986], [1.885, 10.152, 12.044], [8.066, 5.465, 8.721], [4.492, 4.15, 10.803], [9.65, 2.764, 11.168], [8.619, 6.443, 6.167], [5.19, 9.317, 8.054], [2.451, 5.576, 8.477], [8.099, 9.102, 5.833], [5.6, 4.017, 21.979], [4.13, 7.518, 23.366], [2.834, 2.271, 23.742], [0.435, 7.318, 18.441], [5.276, 9.267, 23.792], [8.02, 7.7, 18.557], [2.797, 9.841, 15.143], [8.129, 4.019, 21.789], [5.851, 6.7, 17.297], [6.716, 5.767, 22.27], [1.465, 2.271, 22.267], [1.303, 2.266, 20.081], [9.454, 9.906, 19.505], [2.628, 7.991, 17.327], [1.467, 9.269, 22.264], [9.576, 7.672, 19.756], [0.028, 2.267, 23.793], [3.833, 9.623, 17.444], [10.263, 8.888, 15.807], [2.835, 9.272, 23.739], [2.833, 5.774, 23.74], [4.13, 0.518, 23.369], [7.832, 4.098, 19.693], [5.512, 0.67, 18.673], [4.186, 1.506, 19.836], [7.24, 2.051, 15.347], [1.388, 9.072, 20.147], [3.483, 5.214, 16.549], [0.48, 4.147, 19.478], [2.88, 7.519, 21.782], [4.202, 6.118, 19.218], [5.274, 5.767, 23.792], [2.28, 1.799, 14.608], [8.084, 5.77, 23.746], [6.803, 2.266, 20.196], [5.84, 1.208, 16.502], [0.35, 4.02, 21.98], [7.77, 0.59, 17.508], [0.351, 7.52, 21.979], [0.028, 9.269, 23.792], [9.38, 7.519, 23.372], [7.032, 4.083, 17.904], [2.862, 0.37, 18.989], [5.052, 4.746, 17.821], [1.588, 5.728, 20.166], [0.779, 10.481, 15.372], [4.128, 4.017, 23.37], [8.13, 0.519, 21.787], [6.728, 9.25, 20.163], [8.086, 2.271, 23.747], [8.131, 7.518, 21.788], [0.808, 0.392, 19.307], [4.27, 8.652, 19.22], [6.717, 2.27, 22.272], [9.339, 2.832, 19.145], [8.806, 6.678, 15.389], [9.411, 5.472, 19.783], [2.879, 0.52, 21.783], [5.602, 0.52, 21.98], [9.382, 0.518, 23.37], [0.351, 0.519, 21.976], [1.465, 5.771, 22.266], [2.572, 7.382, 19.355], [5.276, 2.268, 23.796], [6.718, 9.269, 22.269], [7.572, 0.426, 19.504], [5.604, 7.518, 21.979], [9.38, 4.019, 23.373], [8.085, 9.272, 23.745], [5.907, 7.41, 19.222], [2.877, 4.02, 21.785], [0.027, 5.77, 23.794], [6.003, 3.098, 13.902], [0.715, 3.73, 9.946], [1.875, 6.627, 14.026], [4.624, 6.434, 14.91], [0.793, 6.704, 16.202], [4.944, 1.119, 14.467], [7.937, 8.586, 16.475], [8.381, 0.483, 11.529], [0.714, 4.253, 17.535], [5.066, 3.19, 16.386], [6.668, 5.753, 20.159], [4.02, 3.203, 18.899], [3.802, 1.003, 16.776], [8.948, 2.759, 16.655], [10.048, 1.496, 15.088], [2.665, 2.938, 16.697], [6.756, 5.117, 14.636], [0.802, 0.682, 17.34], [5.622, 9.518, 16.479], [0.271, 2.665, 13.304]]}, "structure_after_r2SCAN": {"cell_angstrom": [10.5, 10.5, 29.0], "elements": "O O O O O O O O O Si O O Si Si O Si Si Si O O O O O O O Si O O O O O Si O O O O O O O O O O Si Si Si O Si O O O Si O O O Si Si O O Si Si Si O Si O Si Si O O Si O Si Si O Hf O O O O O O O Hf Hf O O O Hf Hf O Hf O O O Hf Hf O Hf O O O Hf O O O O O O Hf O O O O Hf O O Hf O Hf Hf O O O O Hf O Hf O O O O O Hf O Hf Hf O Hf Hf O Hf O Hf O O Dy Dy O Nd Nd O Nd O O O O O O Nd O Nd O O O Nd", "tags": "10010001001010111010110111011000110111100011001000000010111011111011000022212112122111212112221111111212121121222111112212211211122222122122212211111111111111111111", "positions_angstrom": [[2.341, 2.427, 10.044], [7.977, 2.748, 6.831], [0.426, 9.484, 7.413], [4.316, 8.553, 10.478], [2.584, 2.646, 5.703], [4.185, 0.449, 6.164], [9.515, 9.741, 5.226], [1.509, 5.644, 9.727], [2.039, 4.202, 7.729], [7.746, 1.691, 8.026], [1.769, -0.078, 10.251], [6.371, 1.012, 7.569], [2.7, 1.01, 9.448], [0.568, 9.525, 5.786], [4.113, 4.481, 13.338], [5.27, 5.098, 9.691], [1.668, 6.973, 12.374], [9.56, 9.828, 8.201], [6.674, 9.653, 10.167], [1.297, 8.131, 5.289], [8.689, 6.1, 10.074], [4.265, 0.554, 9.646], [8.597, 4.931, 5.589], [8.42, 8.241, 11.704], [7.595, 2.193, 9.537], [3.411, 0.573, 14.046], [0.085, 3.268, 6.201], [8.372, 5.809, 12.655], [5.673, 6.372, 10.623], [8.351, 9.051, 7.445], [9.152, 0.88, 8.031], [5.559, 10.349, 6.822], [3.238, 0.232, 12.438], [0.164, 6.642, 11.831], [2.138, 6.81, 7.465], [0.681, 0.122, 12.812], [9.411, 9.404, 9.732], [7.169, 2.85, 12.041], [1.844, 4.082, 11.95], [9.245, 4.48, 8.173], [2.243, 1.184, 7.855], [7.773, 6.522, 7.54], [9.051, 6.733, 11.556], [4.645, 7.326, 11.476], [9.147, 3.828, 6.665], [1.614, 5.299, 5.406], [3.376, 4.582, 11.922], [8.038, 7.598, 5.204], [1.598, 0.23, 5.453], [6.657, 4.666, 8.8], [1.607, 3.85, 6.211], [4.051, 5.562, 8.723], [10.165, 6.702, 6.569], [6.602, 9.758, 5.682], [8.146, 2.086, 11.079], [1.216, 6.734, 6.13], [1.942, 8.48, 11.976], [9.358, 4.094, 14.421], [5.13, 9.668, 9.633], [2.69, 1.112, 6.286], [8.286, 5.332, 14.222], [3.171, 6.314, 11.638], [8.179, 9.576, 10.803], [5.069, 7.611, 12.954], [1.869, 10.082, 11.852], [8.066, 5.465, 8.721], [4.478, 4.12, 10.766], [9.663, 2.732, 11.102], [8.619, 6.443, 6.167], [5.19, 9.317, 8.054], [2.451, 5.576, 8.477], [8.099, 9.102, 5.833], [5.62, 3.886, 21.538], [4.15, 7.387, 22.925], [2.855, 2.14, 23.3], [0.436, 7.212, 18.093], [5.297, 9.136, 23.351], [7.985, 7.573, 18.095], [2.734, 9.748, 14.833], [8.15, 3.888, 21.348], [5.775, 6.541, 16.896], [6.737, 5.636, 21.828], [1.486, 2.139, 21.825], [1.322, 2.141, 19.655], [9.46, 9.744, 19.128], [2.639, 7.774, 16.858], [1.487, 9.138, 21.823], [9.497, 7.54, 19.334], [0.048, 2.136, 23.352], [3.785, 9.464, 16.986], [10.184, 8.752, 15.48], [2.856, 9.141, 23.298], [2.854, 5.642, 23.299], [4.15, 0.386, 22.928], [7.842, 3.958, 19.262], [5.519, 0.544, 18.291], [4.161, 1.293, 19.469], [7.212, 1.99, 15.056], [1.448, 8.968, 19.731], [3.408, 4.99, 16.346], [0.467, 4.017, 19.059], [2.9, 7.388, 21.34], [4.211, 5.994, 18.887], [5.295, 5.636, 23.35], [2.289, 1.779, 14.346], [8.104, 5.639, 23.304], [6.839, 2.133, 19.772], [5.848, 1.067, 16.148], [0.37, 3.889, 21.538], [7.795, 0.396, 17.097], [0.371, 7.389, 21.538], [0.048, 9.138, 23.351], [9.401, 7.388, 22.93], [7.041, 3.902, 17.486], [2.848, 0.241, 18.536], [5.03, 4.548, 17.512], [1.6, 5.57, 19.73], [0.702, 10.336, 15.054], [4.149, 3.886, 22.928], [8.15, 0.388, 21.346], [6.732, 9.107, 19.736], [8.106, 2.14, 23.305], [8.152, 7.387, 21.346], [0.798, 0.259, 18.929], [4.242, 8.523, 18.77], [6.738, 2.138, 21.83], [9.348, 2.678, 18.735], [8.83, 6.504, 15.211], [9.408, 5.337, 19.353], [2.9, 0.388, 21.342], [5.622, 0.388, 21.538], [9.403, 0.386, 22.929], [0.371, 0.388, 21.534], [1.485, 5.64, 21.824], [2.557, 7.241, 18.93], [5.297, 2.137, 23.355], [6.738, 9.138, 21.828], [7.579, 0.283, 19.085], [5.624, 7.387, 21.537], [9.4, 3.887, 22.932], [8.106, 9.14, 23.303], [5.875, 7.284, 18.798], [2.898, 3.888, 21.344], [0.047, 5.638, 23.353], [5.901, 3.088, 13.733], [0.721, 3.702, 9.899], [1.913, 6.589, 13.91], [4.474, 6.383, 14.82], [0.661, 6.524, 15.914], [4.971, 1.0, 14.136], [7.873, 8.466, 16.047], [8.353, 0.507, 11.525], [0.666, 4.119, 17.106], [5.01, 3.036, 16.057], [6.676, 5.612, 19.711], [4.004, 3.01, 18.56], [3.808, 0.84, 16.337], [8.952, 2.588, 16.334], [9.984, 1.341, 14.781], [2.646, 2.774, 16.462], [6.707, 5.048, 14.47], [0.77, 0.597, 16.982], [5.604, 9.333, 16.097], [0.311, 2.582, 13.141]]}, "notes_on_the_results": {"known_limit": "Where our DFT code holds a lanthanide's 4f shell in the core, it uses pslibrary's PAW files with an added f projector. That projector was set by agreement with VASP, so a repeat in VASP isn't wholly independent. "}, "run_times": ["melt and quench of 2 cells with the learned potential PET-MAD, 64 runs (164 atoms): 2,217 to 6,336 s each on 4 vCPUs (AMD EPYC, Intel Xeon).", "r²SCAN relaxation in our DFT code, 128 runs (164 atoms): 153 to 1,060 s each on 16 vCPUs (AMD EPYC, Intel Xeon).", "HSE06 single point in our DFT code, 4 runs (164 atoms): 430 to 1,171 s each on 16 vCPUs (AMD EPYC, Intel Xeon)."]}